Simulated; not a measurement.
{"formula": "MgTiO3", "space_group": "R3c", "property": "point defect", "of": {"defect": "Mg vacancy"}, "method": {"name": "r²SCAN supercell at one k-point, searched from several starting structures in PBEsol, corrected for its size, and set against HSE06's band edges", "program": "VASP 6.6.1, with our DFT code for the band edges and the permittivity, our DFT code for the search for higher spins, and pydefect 0.10.1 for the correction", "known_error": "This sort of defect wasn't checked systematically, but donors' levels deeper than 0.1 eV were 0.4 eV from measured ones on average, and anion vacancies' 0.6 eV; formation energies were 0.5 eV off for Schottky and Frenkel pairs, nearly all in halides, and a like calculation of neutral oxygen vacancies was 0.8 eV off."}, "notes": ["Charges from +4 to −2 were calculated, in a supercell of 80 atoms whose images lie 10.1 Å apart. There, at one mean-value k-point, away from Γ, VASP relaxed 50 defect structures with PBEsol, and then, with r²SCAN, the best at each charge that the defect held. A relaxation stops, often at its first step in the second functional, once it is predicted to gain under 4 meV more in the first or 8 meV in the second, and that gain is counted. One that runs out of steps may have up to 50 meV left. The size correction (after Kumagai and Oba) uses a static permittivity of 17 to 24 by axis.", "At a charge of 0 or above, the vacancy's holes can bond the anions around it in many ways. So further starting structures brought those anions together, or moved one towards the empty site. The most promising new structures, if any, were also relaxed in r²SCAN, and count where it finds them clearly lower. A still lower one isn't ruled out.", "The remaining notes are on the crystal's structure and ground state.", "In a wide-gap oxide of Ti, V, Nb, Ta, Mo or W, the gap in r²SCAN is typically 0 to 15% below the measured edge of absorption, by our tests."], "caution": "The crystal's structure or ground state is in some doubt; see the notes after the results.", "structure": {"cell": {"a": 5.069, "c": 13.74}, "sites": [["Mg", "6a", 0, 0, 0], ["Ti", "6a", 0, 0, 0.2141], ["O", "18b", 0.0426, 0.3465, 0.2735]], "relaxed_in": "r²SCAN", "starting_structure": "a calculated one from the Materials Cloud three-dimensional crystals database, as copied in the data set Massive Atomic Diversity"}, "values": {"host_band_gap_eV": 5.11, "stable_charges": null, "transition_levels": [{"charges": "+4/+3", "above_valence_band_eV": null, "below_conduction_band_eV": null}, {"charges": "+3/+2", "above_valence_band_eV": 0.82, "below_conduction_band_eV": 4.29}, {"charges": "+2/+1", "above_valence_band_eV": 0.96, "below_conduction_band_eV": 4.15}, {"charges": "+1/0", "above_valence_band_eV": null, "below_conduction_band_eV": null}, {"charges": "0/-2", "above_valence_band_eV": null, "below_conduction_band_eV": null}], "formation_energy_with_fermi_level_at_valence_band_top_eV": {"+4": null, "+3": null, "+2": null, "+1": 3.03, "0": null, "-2": 6.94}, "formation_energy_with_fermi_level_in_mid_gap_eV": 1.83, "growth_for_these_energies": {"favours_the_defect": "most", "chemical_potentials_from_elements_at_0_K_eV": {"Mg": -4.91}, "in_equilibrium_with": ["O₂ gas at 1000 K and 1 bar", "solid MgTi₂O₅ from the Materials Project", "solid Mg₂TiO₄ from the Materials Project"]}, "opposite_growth": {"chemical_potentials_from_elements_at_0_K_eV": {"Mg": -1.86}, "in_equilibrium_with": ["solid MgTi₂O₅ from the Materials Project", "solid Mg₂TiO₄ from the Materials Project", "solid Mg₁₁Ti₂₅O₆₀ from the Materials Project"], "adds_to_formation_energy_eV": 3.04}, "unpaired_electrons": {"+4": null, "+3": null, "+2": null, "+1": 1, "0": 0, "-2": 0}}, "ground_state": {"method": "r²SCAN", "program": "our DFT code", "energy_above_hull_meV_per_atom": 21, "magnetic_order": "none"}, "notes_on_the_results": {"notes": ["Aligned by the mean electrostatic potential, HSE06's valence-band top lies 0.71 eV below r²SCAN's, and its conduction-band bottom 0.54 eV above r²SCAN's, whose gap is 3.86 eV with the supercell's settings. Unless it is said below, a deep level stays put while those edges move, so its depth changes by that edge's shift.", "At a charge of −2, its 6 nearest O (at first 2.05 to 2.14 Å away) move about 0.1 Å outwards. At a charge of +1, with one unpaired electron and 85% of the atoms' spin on two O, one O atom nearby moves 1.0 Å, and then has 1 O at 1.36 Å, while one other O atom moves 0.7 Å. At a charge of +2, one O atom nearby moves 1.7 Å towards the site, and then has 2 O at 1.48 Å. At a charge of +3, with one unpaired electron and 67% of the atoms' spin on two O, one O atom nearby moves 2.2 Å, into the empty site, and then has 2 O at 1.35 to 1.41 Å. At a charge of +4, with two unpaired electrons and 68% of the atoms' spin on three O, one O atom nearby moves 2.1 Å, into the empty site, and then has 2 O at 1.35 to 1.42 Å.", "These energies put the crystal 1 meV per atom above its competing phases of other formulas, which is within the functional's error, so it is taken as level with them, which narrows the chemical potentials' range or fixes them.", "Where a closed shell's last filled and first empty orbitals lay close in energy and were at least partly localised, our DFT code relaxed it in r²SCAN both without spin and as a triplet. For the charge of +4, where they lay 0.57 eV apart, the triplet was then relaxed in VASP too, and there it lies 0.24 eV lower than the closed shell, and so takes its place. No state with opposed spins and no net moment was sought.", "The following capture's numbers are only for information, and aren't settled, since the energy of one of its two charges isn't. At a charge of +1 the defect can capture an electron from the conduction-band bottom, which frees 3.55 eV. The atoms then move, by 2.1 amu^½ Å in mass-weighted distance, and give 1.20 eV to phonons, so the emission peaks at 2.34 eV. Of that relaxation, 0.34 eV is the correction for the cell's size, mostly for the ions' polarisation beyond it. The motion and its forces are only those within the cell. By the forces that set off that motion, the phonons' mean energy is 78 meV, and so the Huang–Rhys factor is 15. That makes the band 0.72 eV wide at half its height in the cold, and 0.76 eV at 300 K. The two states' parabolas cross 1.1 eV up, which is the classical barrier to capture without light. Any error in HSE06's gap passes into these energies. This capture is at the level (+1/0), 1.56 eV above the valence-band top and 3.55 eV below the conduction-band bottom. That isn't among the levels above, since the state at a charge of 0 seems to miss being stable by 0.26 eV (which isn't settled) where it comes nearest. In that state, its 6 nearest O (at first 2.05 to 2.14 Å away) move by up to 0.2 Å outwards and 0.3 Å inwards, and two O have formed a bond of 1.48 Å.", "This method gives each carrier all of its band edge's move from r²SCAN to HSE06, or none of it, though a carrier may really take a part. Carriers that several atoms near the defect share are given none, which may leave the calculated state too low at a charge of +4, +3 and +1. So the energy at a charge of +4 turns on that, and isn't settled. That leaves the list of stable charges and the level (+4/+3) unsettled.", "Where this defect's charge is +4, +3 or +2, an atom has left its site, or a carrier lies some way off, so the defect has no clear centre. The size correction's point charge is then put at whichever of several places, among the defect's parts, makes the correction largest. One point charge describes so extended a defect only roughly, so those energies and their levels are less sure.", "The closed shell at a charge of 0 came out unstable beside a stable open one, from whose structure it wasn't started. So a lower form or spin of it may have been missed, and its energy and levels aren't settled. With the Fermi level at the valence-band top, Ti on Mg's site and a distant vacancy of Ti together seem to cost less, so there this vacancy may turn into such a pair.", "These numbers aren't settled, and are only for information. The charges that came out stable are +4, +3, +2, +1 and −2. Counted from the valence-band top, the runs put the level (+4/+3) at 0.54 eV and the level (+1/−2) at 1.30 eV.", "With the Fermi level at the valence-band top, the formation energy is 5.74 eV at a charge of −1. By these runs that charge is never stable.", "O₂ is taken as no richer than at 1000 K and 1 bar, and all else is at 0 K. With the Fermi level less than 1.64 eV below the conduction-band bottom its energy is below zero, so it would form until it had pushed the Fermi level back.", "By this method, the last hole at a charge of +4 is bound hardly more deeply, if at all, than one that traps itself in the perfect crystal, which gains 0.64 eV with its self-interaction avoided. So it may belong or pass to the host, and that charge may not be stable. The charge +2 is stable by only 0.07 eV, which is within this method's error, so it may not be stable at all. Each charge's spin was chosen at a k-point that splits degenerate levels, and in PBEsol unless another came close there or a triplet was run as above, so a higher one may be the true one. Only the nearest neighbours are listed, so longer bonds may be left out. In such a compound of Ti, HSE06's gap may be too wide as well as too narrow, and the levels' depths err with it. The edges' error also passes into the formation energies of charged states, and of those with a shallow or localised carrier.", "Separate calculations, on this crystal or similar ones, suggest that, at a charge of +4, +3 or +2, the vacancy may have a lower structure than this search found. So the values that this is estimated to change most aren't given, and others may be off by some tenths of an eV. The other values and notes are for the structures that were found, which may persist behind a barrier that wasn't calculated.", "The remaining notes are on the crystal's structure and ground state.", "The crystal lies 21 meV per atom above another structure of this formula, a measured one (COD 9003758) in space group R-3."]}, "run_times": {"this_property": ["Our DFT code, r²SCAN single point (10 atoms, 108 k-points): 6 s on 4 vCPUs (AMD EPYC).", "Our DFT code, HSE06 single point with band energies (10 atoms, 4×4×4 k-mesh, bands at 4 k-points): 18 s on 16 vCPUs (AMD EPYC).", "Our DFT code, r²SCAN single point with band energies (10 atoms, 6×6×6 k-mesh, bands at 4 k-points): 10 s on 4 vCPUs (AMD EPYC).", "Our DFT code, r²SCAN DFPT Γ-point phonons, permittivity and Born charges with their ground state (10 atoms, 108 k-points, further k-points of its own for the field's response): 14 s on 16 vCPUs (AMD EPYC).", "pydefect, finite-size charge corrections, 58 runs: 2 to 5 s each on 4 vCPUs, summing to 2.9 min.", "Our DFT code, r²SCAN relaxation of a supercell's atoms, to compare its spins, 2 runs (79 atoms, 1 k-point): 1.7 min (3 steps) and 5.2 min (spin-polarised, 5 steps) on 4 vCPUs (Intel Xeon).", "Its runs, timed or not, include those on the perfect crystal, and any on an element, but not those behind its hull of competing phases."]}}